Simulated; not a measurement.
{"molecule": "Se(OMe)", "what": "The cross section and rate for the ionisation of methoxoselenium by electrons, with its polarisability, in the gas", "formula": "CH3OSe", "ligands": {"OMe": "methoxo"}, "about": "Each species is calculated as one molecule in vacuum, in its lowest form found. Molecules are chosen to fill series, and some have never been made.", "series": ["The ions of M(OMe), in the gas", "The ions of SeX, in the gas"], "method": {"structure": "The lowest form found of the neutral, a doublet, from starts that the learned potential OrbMol-v2 proposed. It was relaxed in ωB97X-D3(BJ), in PySCF.", "cross_section": "The binary-encounter-Bethe (BEB) model of Kim and Rudd (Phys. Rev. A 50, 3954), a formula with no fitted constant, on the binding and kinetic energies of Hartree–Fock orbitals from PySCF 2.15.1. Those are in def2-TZVP. The level with the largest share (95%) of the orbital that ωB97X-D3(BJ)'s ion lacks is moved to ωB97M-V's vertical ionisation energy, as is any that lies above that, and the others keep Hartree–Fock's energies, which are often too deep. The rates depend strongly on those levels, so they're rougher than the peak. It's the total over all the ions that a collision gives, but leaves out excitation followed by autoionisation. Orbitals of like energies are listed together. Atoms beyond Ne have that basis uncontracted, and SBKJC core potentials, after Huo and Kim (Chem. Phys. Lett. 319, 576). Ionisation from those cores is left out.", "on_G₀W₀'s_levels": "The same sum, on ωB97X-D3(BJ)'s orbitals in that basis, with their binding energies from PySCF's G₀W₀ (density-fitted, by analytic continuation), and with no level moved. Each estimates a band of the photoelectron spectrum, without spin–orbit coupling, though beyond about 20 eV a real band often breaks up into satellites. Levels that DFT puts deeper than 40 eV only keep DFT's energies, and are marked so. A level's make-up is Löwdin's, in the free atoms' orbitals. Each spin has levels of its own, which only roughly stand for the ion's multiplets.", "dipole_and_polarisability": "ωB97M-V without its VV10 term, in PySCF, with all electrons in x2c-TZVPPall and diffuse functions. The polarisability is the electronic part alone, from the dipole in small static fields."}, "checks_against_measurements": ["On 13 measured peak cross sections of main-group molecules (etchants, CO2 and halides of Si, Ga, Ge and Sn), BEB on Hartree–Fock's levels is off by a mean of 1.54 Å² (20.6%), and it misses the limits that were set beforehand (20% in values, 50% in their differences, and 85% of those with the right sign). Its mean signed error is -9.8%, and its largest is 3.71 Å². Its differences between related molecules are 38% off, and 10 of the 11 that are clearly not zero have the right sign. On those 13, BEB on G₀W₀'s levels is off by 22.7%, and misses the limits too. On 7 more (alcohols, oxides of nitrogen and C2H2), which are too few to judge, the two are off by 12.5% and 20.6%, or 16.1% and 19.5% with a rough value for SiMe4.", "The rates, and the cross sections away from the peak, aren't checked.", "On 240 measured photoelectron bands up to 20 eV, of 50 small closed-shell molecules with no metal (matched in order), G₀W₀ is off by a mean of 0.24 eV (1.6%) and at most 1.0 eV, which passes the limit of 3% that was set beforehand. On 58 measured first bands of closed shells, many with heavy atoms, G₀W₀ is off by a mean of 0.15 eV (1.3%) and at most 0.5 eV, which passes the limit of 3% that was set beforehand. Radicals' aren't checked.", "On 16 measured polarisabilities (of hydrides, halides, three metallocenes and OsO4), ωB97M-V is off by a mean of 0.31 Å³ (3.6%), which passes the limit of 6% that was set beforehand, as do its trends. It had no case like this one, so this counts as unchecked."], "vertical_ionisation_energy_eV": {"ωB97M-V": 8.92, "PBE0-D3(BJ)": 8.85, "r²SCAN-D4": 8.79, "B2GP-PLYP-D3(BJ)": 8.82, "CCSD(T)": 8.89}, "Hartree–Fock_orbitals_[binding_eV,kinetic_eV,electrons]": [[9.1, 19.9, 1, "moved to the ionisation energy"], [9.6, 20.4, 1], [10.7, 30.2, 1], [12.7, 49.0, 1], [13.4, 43.5, 2], [13.9, 38.5, 1], [16.4, 40.3, 1], [16.9, 45.7, 1], [17.2, 34.5, 3], [17.9, 39.0, 1], [22.3, 29.2, 1], [23.8, 32.7, 1], [25.9, 36.8, 1], [26.5, 30.6, 1], [37.3, 67.0, 2], [307.1, 436.0, 2], [560.4, 794.5, 2]], "BEB_cross_section_Å²": {"10 eV": 0.16, "12 eV": 0.655, "15 eV": 1.54, "20 eV": 3.17, "30 eV": 5.64, "50 eV": 7.66, "70 eV": 8.08, "100 eV": 7.84, "200 eV": 6.21, "500 eV": 3.64, "1000 eV": 2.2}, "its_peak": {"eV": 73, "Å²": 8.08}, "BEB_rate_coefficient_for_Maxwellian_electrons_m³_per_s": {"kT = 2 eV": {"value": 3.1e-16, "with_the_methods'_highest_and_lowest_ionisation_energies": [3.1e-16, 3.2e-16]}, "kT = 3 eV": {"value": 2.1e-15, "with_the_methods'_highest_and_lowest_ionisation_energies": [2.1e-15, 2.2e-15]}, "kT = 5 eV": {"value": 1.2e-14, "with_the_methods'_highest_and_lowest_ionisation_energies": [1.2e-14, 1.2e-14]}, "kT = 10 eV": {"value": 5.9e-14, "with_the_methods'_highest_and_lowest_ionisation_energies": [5.9e-14, 5.9e-14]}}, "on_G₀W₀'s_levels": {"G₀W₀_levels_[binding_eV,kinetic_eV,electrons,make-up]": [[8.9, 21.2, 1, "92% Se 4p"], [9.3, 21.6, 1, "92% Se 4p"], [9.6, 32.5, 1, "72% Se 4p, 25% O 2p"], [11.7, 47.4, 1, "59% O 2p"], [12.7, 40.8, 1, "40% O 2p, 23% Se 4p"], [12.7, 46.2, 2, "46% O 2p"], [15.7, 46.9, 2, "48% O 2p, 22% C 2p"], [16.2, 32.2, 3, "42% C 2p, 22% O 2p"], [16.3, 35.8, 1, "41% C 2p, 33% O 2p"], [20.5, 32.8, 1, "45% Se 4s"], [21.3, 35.2, 1, "37% Se 4s, 20% H 1s"], [23.3, 34.7, 1, "30% C 2s, 24% Se 4s"], [23.5, 30.9, 1, "37% Se 4s, 24% C 2s"], [31.9, 66.8, 2, "65% O 2s"], [281.1, 435.5, 2, "99% C 1s", "DFT's"], [524.2, 793.9, 2, "100% O 1s", "DFT's"]], "BEB_cross_section_Å²": {"10 eV": 0.222, "12 eV": 0.804, "15 eV": 1.86, "20 eV": 3.75, "30 eV": 6.47, "50 eV": 8.61, "70 eV": 8.99, "100 eV": 8.67, "200 eV": 6.81, "500 eV": 3.97, "1000 eV": 2.4}, "its_peak": {"eV": 70, "Å²": 8.99}, "BEB_rate_coefficient_for_Maxwellian_electrons_m³_per_s": {"kT = 2 eV": 3.9e-16, "kT = 3 eV": 2.6e-15, "kT = 5 eV": 1.5e-14, "kT = 10 eV": 6.8e-14}, "agreement": "Its first level, at 8.88 eV, is within 1% of ωB97M-V's vertical ionisation energy without its spin–orbit shift. Its peak is 11% above that on Hartree–Fock's levels, and its rate at kT = 3 eV is 22% above theirs."}, "in_ωB97M-V": {"dipole_moment_D": 1.54, "mean_polarisability_Å³": 6.96}, "atoms_in_ωB97X-D3(BJ)_Å": "Se 0.000 0.000 0.000; C 2.272 -1.485 -0.044; O 1.228 -0.932 -0.849; H 2.931 -2.025 -0.725; H 2.829 -0.691 0.461; H 1.862 -2.172 0.700", "run_times": ["ωB97X-D3(BJ) relaxations of a neutral species, with its vibrations, and its single points in four functionals and with spin–orbit coupling, and its ions at that structure, its Hartree–Fock orbitals and its dipole in small fields, in PySCF (6 atoms): 344 s on 4 vCPUs (AMD EPYC).", "ωB97X-D3(BJ) single points of a neutral and its cation, with the neutral's Hartree–Fock orbitals and G0W0 levels, in PySCF (6 atoms): 35 s on 4 vCPUs (AMD EPYC)."]}